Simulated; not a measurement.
{"film": "amorphous In–Ga–Zn oxide (In:Ga:Zn = 1:2:1)", "defect": "one H in an oxygen vacancy", "series": "Single H atoms in oxygen vacancies in amorphous In–Ga–Zn oxide (In:Ga:Zn = 1:2:1), from site to site", "method": "Plane-wave PAW DFT in our DFT code, at the one k-point (¼, ¼, ¼) and at the film's own fixed lattice. r²SCAN found the structures, with the middle of a smooth cutoff at 330 eV in the searches and then at 540 eV. HSE06, DD-PBE0 and HISS are single points at those structures, at 510 eV. DD-PBE0 has 1/ε∞ = 0.287 of exact exchange, by the film's calculated ε∞, and HISS is a double range-separated hybrid. An even number of electrons was relaxed without spin, and then tested for a lower magnetic state in r²SCAN, but in the hybrids only at saddles with a narrow gap. \"HSE06, relaxed\" is no single point, but has each structure converged again in HSE06. At each charge DFT relaxed starting structures about the site, and for a full shell that stayed there a learned potential proposed more. The lowest form at the site was taken, which needn't be the lowest in the cell. Where hops were searched, it then settled, step by step, into any lower minimum that it reaches with its electrons kept, either over less than 0.2 eV or, if that minimum is no hop away, by a way no higher than its lowest hop. Values are for the settled form unless they say otherwise. Only forms with the H on metal were searched, and a hydroxyl beside trapped electrons may lie lower. Further electrons count as the defect's if a metal within 4.2 Å of the H has a good share of them, so their trap may be a new bond beside it. Some starts at −1 moved metals or an O by 1 to 3 Å to make room for one, and how fast such a form arises is unknown. The learned potential followed up only the first round of those starts, and only where that gave a new or lower form. A formation energy has the Fermi level at the conduction edge, counts O from ½O₂ and H from ½H₂ at rest, and has Kumagai and Oba's correction for a charge's images. A level (q/q′) is the Fermi level at which those charges tie. Levels are counted from the same method's conduction edge in the perfect cell, with its atoms at rest, so a negative one is in the gap and a positive one in the band. That edge is at Γ, from a 2×2×2 mesh. Electrons that spread over more than a quarter of the atoms are the band's, and give no value. Atoms' shares and charges, lengths and harmonic wavenumbers are r²SCAN's. A free energy adds the ideal gas and three modes for each atom that comes or goes, and no other change in the film's vibrations or edges. To see whether the glass itself had relaxed, each full shell's form was undone, with any missing O put back in the best of up to 25 holes. A form one hop away wasn't, and may include such a gain. It's the end of one of the lowest few hops, and others may end lower. In, Ga and Zn count as bonded to O within 2.65, 2.35 and 2.5 Å, and to H within 2.45, 2.2 and 2.25. A bond to O is broken or made if it passes that by 0.15 Å on both sides. Coordinates are in Å from the O, the vacant site, the H or the middle of two H.", "film's_making": "The film is modelled by 8 cubic, periodic and stoichiometric cells of 171 atoms, with no surface and no hydrogen of their own. A learned potential cooled each from a melt, at 10 K/ps from 1,900 to 700 K, at no pressure. r²SCAN relaxed the cells to zero pressure, though a cube keeps a shear stress of about 1 GPa, and aged them: it put a vacancy (neutral, and +2) or a proton at each O, or a hydride beside each metal atom, relaxed, undid that and relaxed again, and kept any form that was over 0.04 eV lower with no O–O or metal–metal bond. A wider search can still find lower ones. A sputtered or ALD film isn't made so, and its structure may differ.", "known_errors": "At 34 sites r²SCAN's search was repeated with twice the effort and another seed. Of their 60 forms, 49 kept their energy within 0.05 eV. Seven came out lower, by up to 0.4 eV (about 30% of r²SCAN's gap), and four higher, by up to 0.75. Forms in five compositions were relaxed again in cells eight times as large, in r²SCAN at the lower cutoff and with no new search. Some bare vacancies then gave their electrons to the band, and fell by 0.4 to 1.5 eV (30% of r²SCAN's gap or more), so the small cell can hold forms that a film wouldn't. They were all three neutral ones whose filled level lay within 0.3 eV of the conduction edge, three of 13 from there to 0.7, and seven of nine at +1 within 0.6, but none of 13 deeper forms. With electrons kept at the defect, 39 levels moved by 0.05 eV (root mean square; 4% of that gap), and 81 formation energies by 0.06, but 20 others, in which more than five atoms move over 0.5 Å, by 0.18 (15%). At the same structures, 16 r²SCAN levels differed in VASP by 0.04 eV, and 40 formation energies by 0.07 (root mean squares; 3 and 5% of the gap). From each method's conduction edge, 29 levels lay on average 0.57 eV higher in r²SCAN than in the RPA with G₀W₀'s edge, and 0.40 higher in HSE06 (19 and 14% of G₀W₀'s gap). DD-PBE0's and HISS's differed from the RPA's by 2 and 5% of it (root mean squares), though their gaps are 17% wider. Those tests were made before starts that rearrange the film were added at −1. With about twice the starts, that form's energy then stayed within 0.05 eV at 11 of 16 sites, fell at two, by up to 0.7 eV (about half of r²SCAN's gap), and rose at three, by up to 0.5. In cells eight times as large, 20 forms with two electrons trapped beside one H were relaxed again too. Five of the nine whose filled level lay over r²SCAN's conduction edge or within 0.3 eV of it gave them to the band, but none of 11 deeper ones. With their electrons kept, their levels moved by 0.05 eV (root mean square; 3% of r²SCAN's gap). ", "lab_check": "We found no measured thermodynamic level or formation energy of this defect in an amorphous film, so those and their trends with composition are unchecked. In crystalline ZnO, r²SCAN makes H on an O site a shallow donor, as is observed. Five of hydrogen's harmonic wavenumbers in crystalline ZnO and In₂O₃ were 5.3% from measured ones in r²SCAN (root mean square, with the stretches' anharmonicity taken out), which just misses our bar of 5%. This defect's two were 8% low and 5% high. HSE06's gap of amorphous InGaZnO₄ is 21% under measured ones, and DD-PBE0's and HISS's are 8 to 9% over.", "cell": {"atoms": "In18 Ga36 Zn18 O99", "side_Å": 12.88, "film's_density_g/cm³": 5.66}, "site": "cell 2, site 126 (In2Ga), an O that was chosen at random, apart from its cell's others", "that_O_in_the_perfect_film": {"its_metals_(and_how_many_O_each_has)": "Ga at 1.86 Å (4 O), In at 2.06 Å (5 O), In at 2.16 Å (6 O)", "Bader_charge_e": -1.31, "electron's_potential_energy_over_the_mean_at_O_eV": 0.03, "atoms_within_3.5_Å_xyz": "O 0.00 0.00 0.00; Ga -1.12 0.83 -1.22; In 0.47 -2.00 -0.21; In 0.34 1.85 1.05; O -0.50 2.51 -0.83; O -1.60 -2.27 -0.70; O 2.31 1.83 0.03; O 2.47 -1.84 0.58; O -1.37 1.63 2.30; O -0.83 0.36 -3.03; O -2.90 0.35 -1.40; Zn 2.27 1.43 -1.85; In 3.01 0.13 1.30; O 1.82 1.32 2.55; O 2.11 -0.22 -2.77"}, "cell's_gap_eV": {"r²SCAN": 1.57, "HSE06": 2.7, "DD-PBE0": 3.76, "HISS": 3.63, "HSE06, relaxed": 2.75}, "calculated_static_permittivity_in_the_correction": 12.2, "charges": [{"charge": "+1", "starting_structures": "28", "hydrogen_is": "H on metal", "hydrogen": [{"nearest_O_Å": 2.768, "its_metals": "In at 1.88 Å (4 O), In at 2.08 Å (5 O)", "Bader_charge_e": -0.46}], "from_the_chosen_site_Å": 0.54, "film's_change": {"furthest_move": "Ga by 1.25 Å", "move_over_0.5_Å": "1 Ga, 2 Zn and 1 O", "bonds_broken": "1 In–O and 3 Zn–O", "bonds_made": "2 Ga–O and 1 Zn–O"}, "atoms_within_3.5_Å_xyz": "H 0.00 0.00 0.00; In 0.14 -1.79 -0.54; In -0.03 1.99 0.61; O 1.90 1.98 -0.39; O 2.16 -1.78 0.26; In 2.64 0.24 0.93; O -1.90 -2.04 -1.02; O 1.46 1.49 2.14; O -1.72 1.72 1.82; O -0.90 2.81 -1.16; Zn 1.88 1.61 -2.29; Ga -2.26 1.88 -1.88", "H's_wavenumbers_cm⁻¹": [1390, 666, 525], "formation_energy_eV": {"r²SCAN": 3.48, "HSE06": 3.57, "DD-PBE0": 4.05, "HISS": 4.25, "HSE06, relaxed": 3.61}, "of_which_the_images'_correction_in_r²SCAN_eV": 0.11, "a_lower_form_one_hop_away": {"hop": "from H on metal to a hydroxyl", "barrier_in_r²SCAN_eV": 1.01, "formation_energy_eV": {"r²SCAN": 2.68, "HSE06": 2.74, "DD-PBE0": 3.24, "HISS": 3.51, "HSE06, relaxed": 2.78}}, "to_add_for_a_free_energy_eV": {"for its H, against 0.05 bar of H₂": {"100 °C": 0.27}, "note": "Those two gases can't be in equilibrium together. In H₂, water sets a far lower potential for O, which wasn't calculated."}}, {"charge": "0", "starting_structures": "12, of which 3 gave electrons to the conduction band", "hydrogen_is": "H on metal", "hydrogen": [{"nearest_O_Å": 2.579, "its_metals": "Ga at 1.62 Å (3 O), In at 2.26 Å (5 O), In at 2.39 Å (4 O)", "Bader_charge_e": -0.47}], "trapped_electrons": {"of_the_highest_filled_level": "In with 4 O has 23% (and gains 0.45 e), In with 5 O has 11% (and gains 0.16 e)", "closest_of_those_metals": "In–In at 3.37 Å, against 3.65 in the perfect film"}, "from_the_chosen_site_Å": 0.44, "film's_change": {"furthest_move": "O by 1.36 Å", "move_over_0.5_Å": "1 O", "bonds_broken": "2 Zn–O", "bonds_made": "2 In–O"}, "trapped_electrons'_Kohn–Sham_level_eV": {"r²SCAN": -0.29, "HSE06": -0.82, "DD-PBE0": -1.74, "HISS": -1.31, "HSE06, relaxed": -0.83}, "formation_energy_eV": {"r²SCAN": 4.42, "HSE06": 4.37, "DD-PBE0": 4.43, "HISS": 4.74, "HSE06, relaxed": 4.37}}, {"charge": "−1", "starting_structures": "109, of which 25 gave electrons to the conduction band, 9 trapped their charge elsewhere in the film and 4 went to another place or bonding", "hydrogen_is": "H on metal", "hydrogen": [{"nearest_O_Å": 2.566, "its_metals": "Ga at 1.59 Å (3 O), In at 2.20 Å (5 O)", "Bader_charge_e": -0.46}], "trapped_electrons": {"of_the_highest_filled_level": "In with 4 O has 21% (and gains 0.63 e), In with 4 O has 17% (and gains 0.55 e)", "closest_of_those_metals": "In–In at 2.93 Å, against 3.65 in the perfect film"}, "from_the_chosen_site_Å": 0.55, "film's_change": {"furthest_move": "O by 1.41 Å", "move_over_0.5_Å": "5 O, 1 In and 1 Zn", "bonds_broken": "2 In–O and 2 Zn–O", "bonds_made": "2 In–O and 3 Ga–O"}, "atoms_within_3.5_Å_xyz": "H 0.00 0.00 0.00; Ga -0.97 0.68 -1.06; In 0.55 1.78 1.16; In 1.02 -2.28 0.25; O -0.84 2.39 -0.40; O -1.08 -2.41 -0.38; O -0.50 0.15 -2.80; O -2.67 0.06 -1.31; O 2.20 2.02 -0.05; O -0.88 1.28 2.58; Zn 2.58 1.14 -1.65; Zn -2.83 -1.86 0.10; In 2.93 -0.58 1.70", "H's_wavenumbers_cm⁻¹": [1765, 910, 540], "trapped_electrons'_Kohn–Sham_level_eV": {"r²SCAN": -0.69, "HSE06": -1.34, "DD-PBE0": -2.29, "HISS": -1.9, "HSE06, relaxed": -1.45}, "formation_energy_eV": {"r²SCAN": 4.32, "HSE06": 4.0, "DD-PBE0": 3.62, "HISS": 4.08, "HSE06, relaxed": 3.96}, "of_which_the_images'_correction_in_r²SCAN_eV": 0.05, "to_add_for_a_free_energy_eV": {"note": "Those two gases can't be in equilibrium together. In H₂, water sets a far lower potential for O, which wasn't calculated."}}], "level_(+1/−1)_from_the_conduction_edge_eV": {"r²SCAN": 0.42, "HSE06": 0.22, "DD-PBE0": -0.22, "HISS": -0.08, "HSE06, relaxed": 0.18}, "that_level_with_the_lower_forms_one_hop_away_eV": {"r²SCAN": 0.82, "HSE06": 0.63, "DD-PBE0": 0.19, "HISS": 0.29, "HSE06, relaxed": 0.59}, "stable_charge_at_the_conduction_edge,_before_any_hop": {"r²SCAN": "+1", "HSE06": "+1", "DD-PBE0": "−1", "HISS": "−1", "HSE06, relaxed": "+1"}, "those_methods_agree_on_it": false, "notes": ["At charge 0, in r²SCAN, the highest filled level lies over the conduction edge or within 0.6 eV of it, so in a larger cell the band may take its electrons.", "In DD-PBE0 and HISS, the other charge is the stable one after that hop."], "note_on_the_runs": "A run of rough relaxations has up to four, with the time of all and the steps of the longest.", "run_times": ["rough r²SCAN relaxations of a search, in our DFT code, 31 runs (171 atoms): 62 to 921 s each on 8 vCPUs (AMD EPYC).", "relaxations with a learned potential, and not DFT, 2 runs (171 atoms): 6 s each on one shared H100.", "rough r²SCAN relaxations of a search, in our DFT code, 52 runs (171 atoms): 98 to 4,048 s each on 4 vCPUs (AMD EPYC, AMD EPYC 9755, Intel Xeon).", "r²SCAN relaxation and single point, in our DFT code, 6 runs (171 atoms): 203 to 600 s each on 8 vCPUs (AMD EPYC, AMD EPYC 9755).", "single points in HSE06, DD-PBE0, HISS, with the search for lower states, in our DFT code, 3 runs (171 atoms): 39 to 55 s each on one H200.", "HSE06 relaxation and single point, in our DFT code, 3 runs (171 atoms): 23 to 29 s each on one H200.", "r²SCAN force constants by finite differences, in our DFT code, 3 runs (171 atoms): 265 to 275 s each on 8 vCPUs (AMD EPYC, AMD EPYC 9755).", "single points in HSE06, DD-PBE0, HISS, with the search for lower states, in our DFT code, 2 runs (171 atoms): 41 to 127 s each on one H100.", "HSE06 relaxation and single point, in our DFT code, 2 runs (171 atoms): 30 to 45 s each on one H100.", "the molecule O₂ in each method, in our DFT code (2 atoms): 88 s on one H200.", "the molecule H₂ in each method, in our DFT code (2 atoms): 43 s on one H200.", "r²SCAN relaxation and single point, in our DFT code (171 atoms): 14 s on one H200.", "single points in r²SCAN, HSE06, DD-PBE0, HISS, with the search for lower states, in our DFT code (171 atoms): 134 s on one H200.", "single points in HSE06, with the search for lower states, in our DFT code (171 atoms): 43 s on one H200."]}